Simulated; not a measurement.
{"formula": "SrMg2AuSi", "space_group": "I4mm", "property": "optical response and colour of a metal", "method": {"name": "r²SCAN", "program": "dft", "known_error": "In our tests on 21 metals, its reflectance near 633 nm missed the measured one by 4 percentage points in the median, but by 19 to 28 in copper, TiN and AuAl₂, and in an earlier test by 38 in VN."}, "notes": ["The spectrum is that of independent particles, without local fields or spin–orbit coupling. The free electrons' damping isn't calculated, but taken as 0.1 eV. The transitions between bands are smeared by 0.1 eV, and their lifetimes, which would smooth peaks and dips, are left out.", "A reflectance is a flat surface's at normal incidence, and the colour is that of its mirror reflection in daylight. They and ε are means over polarisations. The film is free-standing and has that mean ε, and the sunlight is AM1.5G. The sphere is far smaller than the wavelength, and a value for a range is a mean over photon energy.", "r²SCAN puts the filled d bands of Au too high, so any transitions from them begin too low, in a true metal by some tenths of an eV.", "The lowest plasmon is taken as the first energy at which ε₁ rises through zero with an ε₂ under 2, or under 5 if that zero is sharp. The strongest peak of energy loss can lie far higher. Over 8 eV ε₁ often grazes zero, so the plasmon can be many eV wide, and another zero could have counted. Its energy hasn't been tested against measurement."], "values": {"unscreened_plasma_energy_of_free_electrons_eV": 4.67, "least_unscreened_plasma_energy_over_polarisations_eV": 3.89, "polarisation_of_plasmon_and_onset": "along c", "lowest_plasmon_eV": 11.51, "interband_onset_eV": null, "reflectance_percent": {"450 nm": 57, "550 nm": 56, "633 nm": 51, "650 nm": 50}, "permittivity_at_633_nm": {"ε1": 6.7, "ε2": 22}, "interband_ε2": {"0.5 eV": 23, "0.75 eV": 11, "1 eV": 6.7, "1.25 eV": 7.9, "1.5 eV": 13, "2 eV": 22, "3 eV": 11, "5 eV": 4.8}, "colour_CIELAB": {"L*": 80, "a*": -4, "b*": -1, "C*": 5}, "sunlight_absorbed_by_an_opaque_piece_percent": 46, "daylight_through_a_10_nm_film_percent": 21, "width_of_hyperbolic_range_eV": 0.0, "absorption_of_a_small_sphere_in_water_um2_per_um3": {"400 to 700 nm": 16, "700 to 1350 nm": 7.6}, "mean_interband_ε2_from_800_to_2500_nm": 11}, "structure": {"cell": {"a": 4.446, "c": 11.611}, "sites": [["Sr", "2a", 0, 0, 0], ["Mg", "4b", 0, 0.5, 0.2401], ["Au", "2a", 0, 0, 0.385], ["Si", "2a", 0, 0, 0.6012]], "relaxed_in": "r²SCAN", "starting_structure": "a calculated one from the Open Quantum Materials Database"}, "ground_state": {"method": "r²SCAN", "program": "dft", "energy_above_hull_meV_per_atom": 7, "magnetic_order": "none"}, "notes_on_the_results": {"notes": ["The free electrons' plasma energy is 4.67 eV (3.9 across c and 5.9 along c). The plasmon is given for light polarised along c, where the crystal conducts best. That polarisation's ε₁ first rises through zero at 1.34 eV, but with an ε₂ of 11 that is too damped to count as a plasmon. The lowest zero that is sharp, or has little loss, is the plasmon at 11.51 eV.", "Up to 8 eV, the mean ε₂ of the transitions between bands has a local peak of 23 at 2.1 eV. For light polarised along c, the ε₂ of the transitions between bands is already over 1 at 0.3 eV, the lowest energy that is looked at, so no onset is given. A clear window, in which it stays under 1 just above the plasmon, is looked for only where the plasmon lies under 5 eV.", "At 633 nm, by axis, ε is 9.4 + 19i across c and 1.2 + 28i along c. Depending on the polarisation, it reflects 47% across c and 58% along c, a contrast of 11 points.", "Between 0.5 and 5 eV, a small sphere of it in water absorbs with its most prominent peak at 1.25 eV, where its cross-section for each volume is 9.7 μm² per μm³ and ε is −5.1 + 8.0i for the polarisation that absorbs most. By 5 eV that cross-section has risen further, to 110. The sphere's plasmon needs ε₁ near −3.5 and a small ε₂.", "From 1.99 eV to 2.41 eV, ε₁ is negative for one polarisation and positive for another, and that is the widest of several such stretches. But to count as hyperbolic it has to be larger in size than ε₂ in both, and no such range is 0.05 eV wide. Within that stretch it comes nearest at 2.14 eV, where ε is 5.6 + 20i across c and −8.1 + 27i along c."]}, "run_times": {"this_property": ["r²SCAN single point with independent-particle optics (5 atoms, 512 k-points, 38 empty bands, k·p interpolation between the k-points): 8.3 min on 4 vCPUs (AMD EPYC)."]}}